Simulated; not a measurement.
{"formula": "YInSe2", "space_group": "R3m", "property": "relaxed structure and formation energy", "method": {"name": "r²SCAN+rVV10", "program": "dft"}, "notes": ["A learned potential took the relaxation's first steps, and DFT finished it. No distortion of lower symmetry was looked for, except any that an order of spins or orbitals brings, so the crystal may be unstable against one.", "The hull is built from a list of measured and predicted phases of these elements, in the same method. Most of those were relaxed by a learned potential and then loosely by DFT, which in a few left the potential's cell as it was.", "In our tests the cohesive energies of 22 transition metals missed by 0.4 eV per atom on average, and a compound carries its elements' errors in proportion.", "A label such as Se1 counts that element's sites, in the structure's order.", "The formation energy is relative to hcp Y (ferromagnetic in r²SCAN+rVV10, unlike the real metal; the moments lower that metal by about 40 meV per Y atom), fcc In and trigonal Se."], "caution": "Some of these results are doubtful; see the notes after them.", "values": {"formation_energy_eV_per_atom": -1.48, "energy_above_hull_meV_per_atom": 54, "cohesive_energy_eV_per_atom": 4.58, "band_gap_eV": 0.71, "gap_is_direct": false, "least_direct_gap_eV": 2.0, "density_g_per_cm3": 5.32, "volume_Å3_per_atom": 28.23, "magnetic_order": "none", "dimensions_of_bonding": 3, "is_polar": true, "nearest_neighbours_Å": {"Y–Se": 2.85, "In–Se": 3.23}, "neighbours": {"Y": "6 Se (3 at 2.85 and 3 at 2.87 Å) [YSe₆ octahedron]", "In": "6 Se (3 at 3.23 and 3 at 3.34 Å) [InSe₆ trigonal prism]", "Se1": "3 Y at 2.85 Å and 3 In at 3.34 Å", "Se2": "3 Y at 2.87 Å and 3 In at 3.23 Å"}, "shortest_distances_of_other_pairs_Å": {"Y–In": 3.96}, "lowest_mixture_of_other_formulas": [{"formula": "Y2Se3", "space_group": "Fddd", "share_of_atoms": 0.625, "formation_energy_eV_per_atom": -2.192, "structure_is_from": "the Materials Project"}, {"formula": "InSe", "space_group": "R3m", "share_of_atoms": 0.25, "formation_energy_eV_per_atom": -0.654, "structure_is_from": "the Materials Project"}, {"formula": "In", "share_of_atoms": 0.125}], "energy_above_that_mixture_meV_per_atom": 54}, "structure": {"cell": {"a": 4.089, "c": 23.401}, "sites": [["Y", "3a", 0, 0, 0], ["In", "3a", 0, 0, 0.1694], ["Se", "3a", 0, 0, 0.4019], ["Se", "3a", 0, 0, 0.5967]], "relaxed_in": "r²SCAN+rVV10", "before_relaxation": {"source": "a calculated one from the Alexandria database", "space_group": "R3m", "cell": {"a": 4.134, "c": 23.594}, "sites": [["Y", "3a", 0, 0, 0], ["In", "3a", 0, 0, 0.1689], ["Se", "3a", 0, 0, 0.4019], ["Se", "3a", 0, 0, 0.5974]]}}, "notes_on_the_results": {"notes": ["Through its 6 Se, Y shares a face with 1 In, edges with 6 Y and 3 In, and corners with 9 In. Through its 6 Se, In shares a face with 1 Y, edges with 3 Y and 6 In, and corners with 9 Y.", "Another structure of this formula, one built by analogy with a form of TlYSe₂, in space group R-3m, lies 20 meV per atom below the crystal. That structure has a formation energy of −1.500 eV per atom and 28.0 Å³ per atom, and is listed with 4 atoms in its primitive cell. On its own mesh of k-points, that structure's gap is 0.9 eV in r²SCAN+rVV10 (a full calculation, which looks between those k-points, may find it up to 1 eV narrower, or closed).", "No moments survive from a start with parallel spins.", "The band gap is indirect, from the zone-boundary point k = (0, 0, 1.5) to the zone-boundary point k = (0, 0.5, 1). The least direct gap lies at the zone-boundary point k = (0, 0.5, 1). Here k is in the reciprocal axes of the conventional cell.", "At its size, the gap in r²SCAN+rVV10 is typically 20 to 40% too narrow, by our tests, and can be under half the real one."], "on_the_method": {"known_error": "On compounds with a large volume per atom in our tests, it missed measured formation enthalpies by 0.06 eV per atom and volumes by 1.7% on average. Its competing phases and elements may have used any of our builds. Put on one zero, their energies agreed within 0.13 meV per atom in nine of ten, but about one magnetic run in fifty ended in another state."}}, "run_times": {"relaxation_and_ground_state": ["The learned potential PET-MAD, first guess at the structure, which DFT may not use (4 atoms): 14 s on 4 vCPUs (AMD EPYC).", "r²SCAN+rVV10 single point (4 atoms, 100 k-points, spin-polarised): 7 s on 4 vCPUs (AMD EPYC).", "r²SCAN+rVV10 relaxation, 2 runs (4 atoms): 11 s (392 k-points, 2 steps) and 16 s (100 k-points, 8 steps) on 4 vCPUs (AMD EPYC).", "r²SCAN+rVV10 single point with band energies, 3 runs (4 atoms, 242 k-points): from 8 s (bands at 19 k-points) to 9 s (bands at 33 k-points) on 4 vCPUs (AMD EPYC), summing to 26 s.", "Together these used 4.9 vCPU-minutes."]}}